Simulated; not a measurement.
{"formula": "Sc6TcTl2", "space_group": "P-62m", "property": "Bader charges", "method": {"name": "r²SCAN, with Bader's analysis of the density", "program": "our DFT code", "known_error": "In our tests on over 100 crystals, our DFT code's and VASP's mean charges of an element differed by 0.01 e in the median, and by about 0.3 e at most, in perchlorates, where our DFT code's match a calculation with all the electrons."}, "notes": ["Sites are numbered by element in the order of the structure's list, and are given only where an element's atoms differ by 0.05 e or more.", "A Bader charge is not an oxidation state: in a salt it's usually smaller, and in an alloy it also counts how the atoms share the space.", "Our own script averages the atoms' charges, and gives any maximum of the density on a bond between two like atoms of a non-metal or metalloid to those atoms.", "Electrons between the atoms, as in an electride, count as an atom's unless the density has a maximum there.", "The values leave out spin–orbit coupling."], "caution": "The crystal's structure or ground state is in some doubt; see the notes after the results.", "values": {"mean_charges_e": {"Sc": 1.34, "Tc": -3.52, "Tl": -2.27}, "charges_of_unlike_sites_e": {"Sc1": 1.39, "Sc2": 1.3}, "mean_basin_volumes_Å3": {"Sc": 13.8, "Tc": 40.2, "Tl": 40.3}}, "structure": {"cell": {"a": 7.953, "c": 3.72}, "sites": [["Sc", "3f", 0.3883, 0, 0], ["Sc", "3g", 0.7586, 0, 0.5], ["Tc", "1a", 0, 0, 0], ["Tl", "2d", "1/3", "2/3", 0.5]], "relaxed_in": "r²SCAN", "starting_structure": "a calculated one from the Open Quantum Materials Database"}, "ground_state": {"method": "r²SCAN", "program": "our DFT code", "energy_above_hull_meV_per_atom": 1, "magnetic_order": "ferrimagnetic"}, "notes_on_the_results": {"notes": ["The remaining notes are on the crystal's structure and ground state.", "DFT often gives a metal weak moments that the real one lacks, so this one's may not be real."]}, "run_times": {"this_property": ["Our DFT code, r²SCAN single point with Bader charges (9 atoms, 637 k-points, spin-polarised): 56 s on 16 vCPUs (Intel Xeon)."]}}